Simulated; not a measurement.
{"formula": "CsOH", "space_group": "Cmc2_1", "property": "an error bar on a formation energy", "method": {"name": "BEEF-vdW's ensemble, starting from the crystal as relaxed in r²SCAN", "program": "VASP 6.6.1", "settings": {"compare": "elements"}, "run_in": "BEEF-vdW", "as_run": ["Energies in BEEF-vdW, by VASP. Each spread is one standard deviation over its ensemble of functionals, with the structures and densities held.", "The crystal was relaxed again in BEEF-vdW, and its volume grew by 23.6%."], "by_quantity": ["formation energy: BEEF-vdW, with its ensemble's spread"], "in_general": "The crystal, its elements and competing phases are relaxed in BEEF-vdW, which has an ensemble of variants (Wellendorff et al., 2012). All variants are GGAs with the same dispersion, so their spread misses shared errors. Of our 124 nonmagnetic compounds, 65% had a measured enthalpy within one spread. BEEF-vdW's formation enthalpies averaged 0.18 eV per atom too shallow for insulators, 0.12 for carbides, nitrides and borides, and about right for intermetallics. VASP gives the energies, their parts, forces and stresses, and ASE makes the ensemble's members from the parts. Our own scripts step the structures to their minima, take differences between phases, and work out the members' spread and shares.", "caveats": ["At room temperature it is in Cmcm, with each H in one of two places at random. This is an ordered model of it."]}, "notes": ["Energies in BEEF-vdW, by VASP. Each spread is one standard deviation over its ensemble of functionals, with the structures and densities held.", "It wasn't set against any competing phase."], "values": {"formation_energy_in_BEEF-vdW_in_eV_per_atom": "-1.307 (relaxed again to a b axis 15% longer than its ground state's)", "spread_of_the_formation_energy_over_BEEF-vdW's_ensemble_in_eV_per_atom": "0.143 (relaxed again to a b axis 15% longer than its ground state's)"}, "structure": {"cell": {"a": 4.334, "b": 11.424, "c": 4.495}, "sites": [["Cs", "4a", 0, 0.1384, 0], ["O", "4a", 0, 0.4058, 0.0311], ["H", "4a", 0, 0.4651, 0.8765]], "relaxed_in": "r²SCAN", "starting_structure": "a calculated one from the Materials Project"}, "notes_on_the_results": {"notes": ["The crystal was relaxed again in BEEF-vdW, and its volume grew by 23.6%.", "Formation energy: −1.307 eV per atom, with a spread of 0.143, from bcc Cs (space group Im-3m), O₂ molecules and H₂ molecules.", "In BEEF-vdW the crystal relaxed again to a b axis 15% longer than its ground state's. So a difference from a value for the ground state's structure may be partly the structure's."], "on_the_method": {"uncertainty_of_the_calculation": {"formation energy": "0.14 eV per atom"}}}, "run_times": {"this_calculation": ["VASP, BEEF-vdW single point (6 atoms, 48 k-points, light settings): 25 s on 16 vCPUs (Intel Xeon).", "The learned potential PET-OMat, finite-difference Hessian to precondition DFT's relaxation, 3 runs (6 atoms): 9 to 10 s each on 4 vCPUs (AMD EPYC), summing to 28 s.", "VASP, BEEF-vdW relaxation, 3 runs (6 atoms): from 81 s (160 k-points, 3 steps) to 6.2 min (48 k-points, 22 steps) on 16 vCPUs, summing to 9.0 min.", "VASP, BEEF-vdW single point with its error ensemble, 4 runs: from 15 s (1 atom, 10×10×10 k-mesh) to 4.4 min (2 atoms, 1 k-point, spin-polarised) on 16 vCPUs, summing to 7.5 min.", "Together these used 4.6 vCPU-hours."]}}